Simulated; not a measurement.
{"formula": "LiInS2", "space_group": "Pna2_1", "property": "electronic permittivity and Born charges", "method": {"name": "HSE06 perturbation theory, with the ions held, on the structure from r²SCAN", "program": "dft", "known_error": "In our tests of HSE06 on 19 crystals without moments, the electronic permittivity was typically 2% from the measured one, and at worst 35% too low."}, "notes": ["The indices and the reflectance, at normal incidence, hold well below the gap and above the vibrations, and the polarisability is by Clausius and Mossotti's relation. A single permittivity is a mean over directions, and the single index and the reflectance follow from the mean electronic permittivity. The principal indices are listed lowest first, and the birefringence is their spread.", "Tensors have x along a and y in the plane of a and b, and a Born tensor is that of the atom at its site's listed position, with a row for each direction of the field. An element's sites are numbered in the structure's order.", "The structure's stability wasn't tested in HSE06.", "The remaining notes are on the crystal's structure and ground state.", "The gap in r²SCAN is typically 20 to 30% too narrow, by our tests."], "values": {"electronic_permittivity": 4.46, "refractive_index": 2.11, "principal_refractive_indices": [2.087, 2.119, 2.127], "birefringence": 0.04, "reflectance_below_the_gap": 0.128, "electronic_polarisability_Å3_per_formula_unit": 11.7, "electronic_permittivity_tensor": [[4.49, 0, 0], [0, 4.36, 0], [0, 0, 4.52]], "born_charges_e": [{"site": "Li", "mean": 1.04, "tensor": [[0.99, 0.16, 0.06], [-0.07, 1.08, 0.13], [-0.08, -0.12, 1.05]]}, {"site": "In", "mean": 2.76, "tensor": [[2.82, -0.45, -0.1], [0.25, 2.59, -0.42], [0.21, 0.38, 2.87]]}, {"site": "S1", "mean": -1.89, "tensor": [[-1.52, -0.06, 0.12], [-0.28, -1.85, 0.33], [0.14, 0.33, -2.3]]}, {"site": "S2", "mean": -1.91, "tensor": [[-2.29, 0.3, -0.07], [0.41, -1.82, -0.12], [-0.01, -0.11, -1.62]]}]}, "measured": ["The measured refractive index is 2.164, for light polarised along a, at 1,064 nm, at 293 K, on a single crystal (Fossier et al., arXiv:physics/0307082, 2003). In this crystal's measurements the axes have been renamed where needed, so that they should be the calculated cell's. The papers may name them otherwise.", "The measured refractive index is 2.129, for light polarised along b, at 1,064 nm, at 293 K, on a single crystal (Fossier et al., arXiv:physics/0307082, 2003). In this crystal's measurements the axes have been renamed where needed, so that they should be the calculated cell's. The papers may name them otherwise.", "The measured refractive index is 2.173, for light polarised along c, at 1,064 nm, at 293 K, on a single crystal (Fossier et al., arXiv:physics/0307082, 2003). In this crystal's measurements the axes have been renamed where needed, so that they should be the calculated cell's. The papers may name them otherwise.", "An index that is measured with visible or near-infrared light lies above its long-wavelength limit, and the more so the nearer the light is to the gap.", "Measured: refractive index 2.0229 (at 10600 nm, least principal value).", "Measured: refractive index 2.0666 (single crystal, at 10000 nm, middle principal value, as-grown).", "Measured: refractive index 2.2011 (single crystal, at 600 nm, least principal value, as-grown)."], "structure": {"cell": {"a": 6.934, "b": 8.095, "c": 6.527}, "sites": [["Li", "4a", 0.0852, 0.1242, 0], ["In", "4a", 0.0812, 0.6256, 0.0019], ["S", "4a", 0.081, 0.6279, 0.3818], ["S", "4a", 0.083, 0.1231, 0.3751]], "relaxed_in": "r²SCAN", "starting_structure": "a measured one from the Crystallography Open Database"}, "ground_state": {"method": "r²SCAN", "program": "dft", "energy_above_hull_meV_per_atom": 0, "magnetic_order": "none"}, "run_times": {"this_property": ["HSE06 single point (16 atoms, 3×3×3 k-mesh): 22 s on 16 vCPUs (AMD EPYC).", "HSE06 DFPT permittivity and Born charges with their ground state (16 atoms, 3×3×3 k-mesh, further k-points of its own for the field's response): 76 s on 32 vCPUs (AMD EPYC).", "Together these used 46 vCPU-minutes."]}}